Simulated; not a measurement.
{"formula": "CuCoP2O7", "space_group": "P1", "property": "infrared spectrum", "method": {"name": "r²SCAN+U (U = 2.3 eV on Co), from the harmonic vibrations at Γ and the Born charges, with those charges from Berry phases, and with the electronic permittivity in HSE06", "program": "dft", "known_error": "In our tests of r²SCAN on 200 measured infrared and Raman lines of 41 crystals, half of the frequencies were within 1.6% and nine in ten within 7%, soft ones worst, but no intensity was compared with a measurement; none of those tests was on a magnet."}, "notes": ["In our tests HSE06's electronic permittivity was 5% below the measured one in MnO, and 7 to 25% below PBEsol+U's in four oxides.", "By symmetry, the optical modes are 30A, seen in both Raman and infrared spectra.", "Only a few kinds of bond are examined in naming a mode's motion, so it may also stretch others.", "The lines are at their harmonic, transverse frequencies. Stability away from Γ wasn't calculated. Intensities are areas, averaged over directions and for a mole of the formula as it's written. A relative one has the largest as 100. Only the main shares of the kinetic energy are given.", "The remaining notes are on the crystal's structure and ground state.", "r²SCAN binds monovalent Cu in oxides too weakly against divalent Cu and the metal, by about 0.1 eV for each Cu atom in our test against measurement. So it makes Cu₂O unstable against CuO and Cu, though the real one is stable.", "r²SCAN+U can choose the wrong magnetic order, or give one to a crystal that really has none."], "caution": "Some of these results are doubtful; see the notes after them.", "structure": {"cell": {"a": 4.553, "b": 5.234, "c": 5.409, "alpha": 101.3, "beta": 100.85, "gamma": 101.11}, "sites": [["Cu", "1a", 0, 0, 0], ["Co", "1a", 0.9899, 0.6452, 0.4061], ["P", "1a", 0.4231, 0.512, 0.8951], ["P", "1a", 0.6039, 0.0998, 0.4764], ["O", "1a", 0.2427, 0.3544, 0.0471], ["O", "1a", 0.2398, 0.671, 0.7518], ["O", "1a", 0.2906, 0.9322, 0.3091], ["O", "1a", 0.5322, 0.3079, 0.6959], ["O", "1a", 0.7277, 0.6954, 0.068], ["O", "1a", 0.7883, 0.2534, 0.325], ["O", "1a", 0.7876, 0.9318, 0.6182]], "relaxed_in": "r²SCAN+U (U = 2.3 eV on Co)", "starting_structure": "a calculated one from the Alexandria database"}, "values": {"infrared_active_lines": 30, "strongest_line_cm-1": 1071, "its_intensity_km_per_mol": 1585, "total_intensity_km_per_mol": 9101, "highest_polar_longitudinal_frequency_cm-1": 1236, "lines": [{"frequency_cm-1": 58, "symmetry": "A", "relative_intensity": 3, "raman_active": true, "kinetic_energy": "O 75%, Co 17%", "motion": "bends P₂O₇ groups"}, {"frequency_cm-1": 86, "symmetry": "A", "relative_intensity": 4, "raman_active": true, "kinetic_energy": "Cu 65%, O 25%"}, {"frequency_cm-1": 130, "symmetry": "A", "relative_intensity": 0, "raman_active": true, "kinetic_energy": "O 59%, Co 29%", "motion": "bends P₂O₇ groups"}, {"frequency_cm-1": 149, "symmetry": "A", "relative_intensity": 10, "raman_active": true, "kinetic_energy": "O 48%, Co 38%"}, {"frequency_cm-1": 156, "symmetry": "A", "relative_intensity": 0, "raman_active": true, "kinetic_energy": "Cu 36%, Co 33%, O 23%"}, {"frequency_cm-1": 189, "symmetry": "A", "relative_intensity": 3, "raman_active": true, "kinetic_energy": "O 79%"}, {"frequency_cm-1": 196, "symmetry": "A", "relative_intensity": 1, "raman_active": true, "kinetic_energy": "Cu 44%, O 30%, Co 17%"}, {"frequency_cm-1": 213, "symmetry": "A", "relative_intensity": 3, "raman_active": true, "kinetic_energy": "O 84%", "motion": "turns P₂O₇ groups"}, {"frequency_cm-1": 270, "symmetry": "A", "relative_intensity": 17, "raman_active": true, "kinetic_energy": "O 54%, Cu 25%", "motion": "stretches Cu–O"}, {"frequency_cm-1": 320, "symmetry": "A", "relative_intensity": 7, "raman_active": true, "kinetic_energy": "O 64%, Co 16%"}, {"frequency_cm-1": 350, "symmetry": "A", "relative_intensity": 4, "raman_active": true, "kinetic_energy": "O 67%, P 17%"}, {"frequency_cm-1": 365, "symmetry": "A", "relative_intensity": 6, "raman_active": true, "kinetic_energy": "O 80%", "motion": "bends P₂O₇ groups"}, {"frequency_cm-1": 372, "symmetry": "A", "relative_intensity": 0, "raman_active": true, "kinetic_energy": "O 92%", "motion": "bends P₂O₇ groups"}, {"frequency_cm-1": 388, "symmetry": "A", "relative_intensity": 3, "raman_active": true, "kinetic_energy": "O 76%", "motion": "bends P₂O₇ groups"}, {"frequency_cm-1": 405, "symmetry": "A", "relative_intensity": 2, "raman_active": true, "kinetic_energy": "O 86%", "motion": "bends P₂O₇ groups"}, {"frequency_cm-1": 412, "symmetry": "A", "relative_intensity": 7, "raman_active": true, "kinetic_energy": "O 66%, Cu 18%", "motion": "stretches Cu–O and Co–O"}, {"frequency_cm-1": 466, "symmetry": "A", "relative_intensity": 3, "raman_active": true, "kinetic_energy": "O 95%", "motion": "bends P₂O₇ groups"}, {"frequency_cm-1": 505, "symmetry": "A", "relative_intensity": 7, "raman_active": true, "kinetic_energy": "O 67%, P 30%", "motion": "bends P₂O₇ groups"}, {"frequency_cm-1": 519, "symmetry": "A", "relative_intensity": 56, "raman_active": true, "kinetic_energy": "O 61%, P 37%", "motion": "bends P₂O₇ groups"}, {"frequency_cm-1": 527, "symmetry": "A", "relative_intensity": 7, "raman_active": true, "kinetic_energy": "O 58%, P 37%", "motion": "bends P₂O₇ groups"}, {"frequency_cm-1": 565, "symmetry": "A", "relative_intensity": 10, "raman_active": true, "kinetic_energy": "O 79%, P 20%", "motion": "bends P₂O₇ groups"}, {"frequency_cm-1": 590, "symmetry": "A", "relative_intensity": 11, "raman_active": true, "kinetic_energy": "O 81%, P 19%", "motion": "bends P₂O₇ groups"}, {"frequency_cm-1": 714, "symmetry": "A", "relative_intensity": 0, "raman_active": true, "kinetic_energy": "P 63%, O 37%", "motion": "stretches P–O symmetrically"}, {"frequency_cm-1": 930, "symmetry": "A", "relative_intensity": 53, "raman_active": true, "kinetic_energy": "O 85%", "motion": "stretches P–O"}, {"frequency_cm-1": 1011, "symmetry": "A", "relative_intensity": 99, "raman_active": true, "kinetic_energy": "O 63%, P 37%", "motion": "stretches P–O antisymmetrically"}, {"frequency_cm-1": 1048, "symmetry": "A", "relative_intensity": 10, "raman_active": true, "kinetic_energy": "O 68%, P 32%", "motion": "stretches P–O"}, {"frequency_cm-1": 1071, "symmetry": "A", "relative_intensity": 100, "raman_active": true, "kinetic_energy": "O 68%, P 32%", "motion": "stretches P–O"}, {"frequency_cm-1": 1103, "symmetry": "A", "relative_intensity": 48, "raman_active": true, "kinetic_energy": "O 70%, P 30%", "motion": "stretches P–O antisymmetrically"}, {"frequency_cm-1": 1108, "symmetry": "A", "relative_intensity": 53, "raman_active": true, "kinetic_energy": "O 87%", "motion": "stretches P–O antisymmetrically"}, {"frequency_cm-1": 1140, "symmetry": "A", "relative_intensity": 45, "raman_active": true, "kinetic_energy": "O 59%, P 41%", "motion": "stretches P–O antisymmetrically"}]}, "ground_state": {"method": "r²SCAN+U", "program": "dft", "energy_above_hull_meV_per_atom": 25, "magnetic_order": "antiferromagnetic"}, "notes_on_the_results": {"notes": ["The second strongest line, at 1011 cm⁻¹, is 99% as strong as the strongest, so a small error could make them change places.", "The Born charges, as means over directions and each element's atoms, are 2.28 for Cu, 2.40 for Co, 4.10 for P and −1.84 for O. A line's dipole needn't follow from the mean Born charges, since their principal values run from −4.17 to −0.99 for O.", "The remaining notes are on the crystal's structure and ground state.", "The crystal lies 25 meV per atom above another structure of this formula, one built by analogy with a form of ZnCoP₂O₇, in space group P2_1/c.", "The crystal has moments on Cu, which has no U, and in our tests on such compounds the gap in r²SCAN+U was typically a third of HSE06's."]}, "run_times": {"this_property": ["r²SCAN+U finite-difference Γ-point phonons with their ground state (22 atoms, 112 k-points, spin-polarised): 56 min on 16 vCPUs (Intel Xeon).", "r²SCAN+U finite-difference Γ-point phonons with their ground state (22 atoms, 450 k-points, spin-polarised): 96 min on 32 vCPUs (Intel Xeon).", "r²SCAN+U single point with Berry-phase polarisation, 67 runs (22 atoms, 196 k-points, spin-polarised): 66 s to 4.5 min each on 16 vCPUs (Intel Xeon), summing to 2.5 h.", "HSE06 single point (22 atoms, 40 k-points, spin-polarised): 20 min on 16 vCPUs (Intel Xeon).", "HSE06 DFPT permittivity and Born charges with their ground state (22 atoms, 40 k-points, further k-points of its own for the field's response, spin-polarised): 17 min on 32 vCPUs (Intel Xeon).", "Together these used 120 vCPU-hours."]}}